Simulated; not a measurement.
{"material": "amorphous SiO₂", "defect": "Lu in place of Si", "method": "These results are calculated by density functional theory, in the hybrid HSE06 unless a key names another functional. The film is modelled by 6 periodic cells, with no surface, which were chosen from 12 for a low energy, a wide gap and few dangling bonds. First the learned potential PET-MAD-S 1.6 quenched them from the melt at about 80 K/ps, with springs to keep hot anions from pairing. r²SCAN then aged each by keeping whichever of over 100 local disturbances lowered it, and r²SCAN+rVV10 relaxed it to zero stress. Plain r²SCAN then relaxed its atoms once more. Each site is a random Si atom of a cell. The film only relaxes about the defect, and isn't melted or annealed with it, so an impurity that was there during growth may be bonded otherwise. Our plane-wave PAW DFT code relaxed each charge at fixed volume and spin, first in r²SCAN (500 eV) from distorted starts and from the neighbouring charges' structures, and then in HSE06 (450 eV) from the best of those, at the k-point (¼, ¼, ¼), with Γ too for the band edges. Spin–orbit coupling and zero-point motion are left out. Charged cells have Kumagai and Oba's correction, and vertical levels that of Gake et al., both in our own code, with the film's dielectric constants from perturbation theory in r²SCAN, at Γ in one to three of its cells.", "known_error": "In our tests, mostly on vacancies, H and main-group guests in oxides and nitrides, a site's thermodynamic level in HSE06 moved by 0.05 eV in VASP at the same structures (root mean square), by 0.2 in a cell four times as large, and by 0.2 with 60% more starts, which moved a mean of six sites by 0.1. Most hardly moved, and a few by 1 eV or more. Those starts moved HSE06's vertical levels by 0.4 eV, and formation energies in both HSE06 and r²SCAN by 0.2, apart from two sites in Si₃N₄. Where we compared them, HSE06's gaps of such cells lay from about 1.5 eV under measured ones (SiO₂ and AlN) to about 1 over (Nb₂O₅), so whether a level near an edge is in a real film's gap isn't settled.", "check_against_measurements": "In HSE06, eleven vertical levels in amorphous oxides were 0.9 eV from measured absorption, photoemission and detrapping energies (root mean square), which misses our bar of 0.6, though an absorption also has the attraction that these leave out. The error in a change was 1.2 eV, against 2.1 for predicting none. HSE06's thermodynamic levels in two silicate glasses failed against redox potentials in melts: under 80% of pairs were in order, and changes were worse than predicting none. A melt compensates each charge and these cells don't, and the errors follow the defect's charge, by about 1 eV for each unit.", "warnings": ["Some of these results are doubtful; see the notes after them."], "definitions": "A level is the Fermi level at which two relaxed charges are equal in energy, whatever barrier lies between them. A vertical level keeps the atoms of its first charge, and has no attraction between electron and hole. Each method's edges are its own highest filled and lowest empty levels of the same cell with nothing added. They can be tail states, and they and the film's own traps can lie on the miscoordinated atoms that a fast quench leaves. U is the level at which a charge gains an electron less that at which it loses one. It is given only at sites where every carrier is on or beside the defect, and the spin on the Lu changes in both steps with no bond between anions made or broken, so its mean needn't be the difference of the mean levels. A carrier counts as spread if under about half of it lies in a sphere of 15 atoms' volume. So small a cell can't hold a shallow, hydrogen-like state. A state with no unpaired electron is spin-restricted. Each method has its own state of each charge, which is the lowest that it found, except that one with a spread carrier has to be 0.7 eV lower to count, and one with a carrier trapped elsewhere 0.5 eV. Charges that weren't tried can be lower, as the film itself can trap further carriers. A bond is any contact within 0.45 Å of the covalent radii's sum that no third atom bridges at over 80°. Formation energies have the Fermi level at the method's own valence edge, and exchange atoms with hcp Lu and Si. They leave out what the glass itself gained, where undoing the defect shows a gain. If the Lu held all the change, its formal valence would be the charge plus 4. An atom's spin or share is that in its Voronoi cell.", "charges_tried": ["0", "−1"], "site": "6 of 6", "place_angstrom": [-0.3, 0.79, 10.53], "bonds_of_the_Si_that_was_there_in_r2scan": "O at 1.60, O at 1.61, O at 1.61, O at 1.61 Å", "the_host_cells_atoms_by_number_of_bonds_in_r2scan": {"O": {"2": 72}, "Si": {"4": 36}}, "structure_before_relaxing_made_from_the_r2scan_host": {"lattice_angstrom": [[11.895, -0.315, -0.535], [-0.315, 11.763, -0.245], [-0.535, -0.245, 11.568]], "positions_angstrom": {"O1": [7.01, 2.31, 7.44], "O2": [3.79, 7.68, 5.48], "O3": [6.27, 6.72, 5.61], "O4": [5.13, 6.77, 0.76], "O5": [3.93, 9.84, 2.13], "O6": [6.2, 2.15, 0.77], "O7": [4.77, 0.91, 2.58], "O8": [8.99, 0.63, 6.83], "O9": [10.83, 5.07, 5.82], "O10": [11.4, 1.51, 8.77], "O11": [4.18, 3.23, 3.4], "O12": [0.66, 2.2, 5.0], "O13": [10.05, 10.08, 6.47], "O14": [0.04, 6.63, 8.41], "O15": [2.13, 10.5, 0.28], "O16": [8.41, 5.44, 6.81], "O17": [2.08, 1.24, 6.97], "O18": [3.14, 10.77, 6.29], "O19": [2.69, 3.73, 0.5], "O20": [10.22, 3.77, 8.01], "O21": [8.09, 3.7, -0.16], "O22": [11.34, 9.87, 0.41], "O23": [8.19, 1.07, -0.55], "O24": [7.39, 6.51, 1.95], "O25": [7.14, 1.1, 5.07], "O26": [2.71, 5.65, 10.67], "O27": [1.07, 5.8, 0.58], "O28": [11.13, 7.71, 5.82], "O29": [10.66, 0.18, 4.89], "O30": [2.34, 1.82, 2.39], "O31": [4.39, 5.68, 4.0], "O32": [10.57, 6.44, 10.13], "O33": [2.72, 7.92, 7.86], "O34": [10.15, 0.17, 10.63], "O35": [3.76, 1.35, 0.21], "O36": [8.92, 3.07, 5.81], "O37": [5.31, 3.92, 5.64], "O38": [3.78, 5.61, 7.1], "O39": [8.96, 4.37, 2.26], "O40": [5.44, 11.28, 0.52], "O41": [9.53, -0.34, 1.28], "O42": [0.64, 4.11, 9.96], "O43": [2.88, 8.02, 0.55], "O44": [6.59, 4.36, 3.34], "O45": [10.07, 8.13, 8.19], "O46": [5.7, 10.63, 5.77], "O47": [10.46, 4.79, 0.2], "O48": [4.04, 7.93, 10.1], "O49": [5.84, 2.22, 9.77], "O50": [2.49, 10.02, 9.41], "O51": [0.55, 3.34, 7.46], "O52": [8.44, 6.0, 4.28], "O53": [2.68, 3.6, 5.96], "O54": [6.37, 9.0, 1.28], "O55": [4.45, 3.1, 7.88], "O56": [3.46, 1.0, 4.77], "O57": [0.42, 8.62, 10.13], "O58": [10.0, 2.28, 0.91], "O59": [5.52, 7.82, 3.32], "O60": [1.1, 1.72, 0.12], "O61": [11.25, 7.17, 1.14], "O62": [8.12, 10.59, 4.76], "O63": [6.15, 10.86, 3.13], "O64": [8.51, 7.96, 6.07], "O65": [1.36, 9.08, 2.39], "O66": [5.13, 0.51, 7.88], "O67": [4.7, 9.65, 8.07], "O68": [0.16, 11.23, 9.79], "O69": [-0.16, 0.5, 3.05], "O70": [0.94, 11.39, 4.85], "O71": [10.65, 9.41, 2.6], "O72": [1.41, 6.48, 6.14], "Si73": [6.69, 2.12, 11.11], "Si74": [2.58, 0.16, 5.86], "Si75": [11.22, 7.31, 8.96], "Si76": [-0.22, 8.99, 2.05], "Si77": [2.59, 9.38, 1.37], "Si78": [11.45, 6.03, 0.0], "Si79": [4.05, 4.07, 6.67], "Si80": [5.48, 10.26, 1.8], "Si81": [9.93, 8.48, 6.62], "Si82": [5.12, 0.99, 1.01], "Si83": [1.14, 10.05, 10.3], "Si84": [6.65, 11.24, 4.6], "Si85": [9.39, 3.79, 0.82], "Si86": [8.01, 1.81, 6.27], "Si87": [10.57, 10.74, 1.59], "Si88": [7.88, 6.53, 5.71], "Si89": [9.61, 0.86, 0.18], "Si90": [4.62, 10.83, 6.95], "Si91": [1.51, 4.69, 11.2], "Si92": [9.32, 11.23, 5.64], "Si93": [5.01, 7.03, 4.63], "Si94": [6.11, 7.49, 1.82], "Si95": [2.91, 6.91, 6.63], "Si96": [7.85, 5.31, 2.94], "Si97": [2.47, 2.16, 0.8], "Si98": [-0.25, 3.35, 8.85], "Si99": [0.13, 0.71, 4.62], "Si100": [1.46, 2.62, 6.36], "Si101": [9.59, 4.33, 6.61], "Si102": [5.17, 4.27, 4.07], "Si103": [5.61, 2.02, 8.21], "Si104": [3.52, 8.88, 8.88], "Si105": [3.64, 1.73, 3.36], "Si106": [3.45, 6.96, 11.27], "Si107": [-0.07, 6.61, 6.78], "Lu108": [-0.3, 0.79, 10.53]}}, "gap_in_hse06_ev": 7.48, "gap_in_r2scan_ev": 6.37, "levels": [{"charges": "0/−1", "above_valence_edge_in_hse06_ev": 1.8, "below_conduction_edge_in_hse06_ev": 5.68, "above_valence_edge_in_r2scan_ev": 1.07, "notes_on_hse06": ["Here the spin changes on the atoms beside the Lu, and hardly on the Lu itself."]}], "vertical_levels": [{"from_charge": "0", "to_charge": "−1", "above_valence_edge_in_hse06_ev": 4.73, "below_conduction_edge_in_hse06_ev": 2.75}, {"from_charge": "−1", "to_charge": "0", "above_valence_edge_in_hse06_ev": 0.74, "below_conduction_edge_in_hse06_ev": 6.74}], "states_in_hse06": [{"charge": "0", "unpaired_electrons": 1, "carriers": "on or beside the defect", "lowest_of_the_charges_tried_at_fermi_levels": "below 1.80 eV", "formation_energy_in_r2scan_ev": 2.6, "bonds_of_the_added_Lu": "O at 2.00, O at 2.01, O at 2.02, O at 2.56, O at 2.90, O at 2.92 Å", "atoms_with_most_spin": [{"atom": "O60", "spin": 0.92, "from_the_added_atom_angstrom": 2.9, "bonds": "Si at 1.65, Lu at 2.92 Å"}], "other_minima": [{"uncorrected_energy_over_this_in_hse06_ev": 0.33, "unpaired_electrons": 1}], "unpaired_electrons_tried_in_either_method": [1], "starts": {"HSE06": 3, "r²SCAN": 10}, "largest_force_ev_per_angstrom": 0.036, "relaxed_positions_of_atoms_that_moved_over_0.15_angstrom": {"O6": [5.78, 2.25, 0.69], "O7": [4.63, 0.83, 2.58], "O9": [10.76, 5.2, 5.69], "O10": [11.4, 1.66, 8.48], "O13": [9.97, 10.18, 6.63], "O18": [3.16, 10.87, 6.41], "O19": [2.37, 3.59, 0.44], "O20": [10.24, 3.94, 7.92], "O21": [7.92, 3.72, 0.09], "O23": [7.87, 1.08, -0.1], "O26": [2.75, 5.51, 10.8], "O34": [9.62, 0.09, 10.57], "O35": [3.49, 1.19, 0.25], "O39": [9.06, 4.45, 2.34], "O41": [9.52, -0.33, 1.45], "O42": [0.62, 4.25, 9.85], "O43": [3.03, 7.96, 0.57], "O45": [10.19, 8.27, 8.27], "O48": [4.16, 7.69, 10.03], "O49": [5.96, 2.33, 9.78], "O50": [2.7, 9.83, 9.56], "O51": [0.62, 3.61, 7.33], "O52": [8.44, 6.15, 4.28], "O57": [0.58, 8.4, 10.2], "O60": [0.82, 1.54, 0.23], "O65": [1.33, 8.92, 2.34], "O66": [5.23, 0.5, 8.02], "O68": [0.33, 10.94, 9.62], "Si73": [6.5, 2.18, 11.27], "Si82": [4.9, 0.94, 1.0], "Si83": [1.26, 9.89, 10.3], "Si89": [9.42, 0.84, 0.29], "Si97": [2.25, 2.05, 0.86], "Si98": [-0.23, 3.49, 8.71], "Si104": [3.65, 8.74, 8.89], "Si106": [3.54, 6.84, 11.28], "Lu108": [-1.09, 0.13, 9.5]}}, {"charge": "−1", "unpaired_electrons": 0, "lowest_of_the_charges_tried_at_fermi_levels": "above 1.80 eV", "formation_energy_in_r2scan_ev": 3.67, "correction_included_in_hse06_ev": 0.22, "bonds_of_the_added_Lu": "O at 2.03, O at 2.05, O at 2.05, O at 2.06 Å", "unpaired_electrons_tried_in_either_method": [0], "starts": {"HSE06": 2, "r²SCAN": 7}, "largest_force_ev_per_angstrom": 0.027, "relaxed_positions_of_atoms_that_moved_over_0.15_angstrom": {"O4": [5.25, 6.66, 0.71], "O6": [5.57, 2.28, 0.62], "O7": [4.54, 0.8, 2.58], "O9": [10.78, 5.12, 5.64], "O10": [11.36, 1.64, 8.4], "O11": [4.45, 3.11, 3.49], "O15": [2.08, 10.31, 0.26], "O17": [2.12, 1.35, 7.1], "O18": [3.17, 10.84, 6.46], "O19": [2.48, 3.68, 0.56], "O20": [10.25, 3.94, 7.89], "O21": [7.83, 3.72, 0.18], "O23": [7.74, 1.08, 0.28], "O24": [7.46, 6.65, 1.93], "O26": [2.69, 5.53, 10.76], "O30": [2.27, 2.04, 2.62], "O32": [10.51, 6.36, 10.01], "O34": [9.37, 0.11, 10.67], "O35": [3.29, 1.2, 0.32], "O37": [5.44, 3.98, 5.71], "O39": [9.08, 4.54, 2.34], "O40": [5.18, 11.29, 0.51], "O41": [9.54, -0.28, 1.64], "O43": [3.06, 7.94, 0.58], "O44": [6.71, 4.5, 3.4], "O45": [10.25, 8.21, 8.21], "O47": [10.29, 4.78, 0.09], "O48": [4.16, 7.66, 10.0], "O49": [6.1, 2.19, 9.82], "O50": [2.73, 9.82, 9.56], "O51": [0.72, 3.65, 7.42], "O52": [8.48, 6.25, 4.26], "O53": [2.83, 3.54, 5.93], "O54": [6.22, 9.04, 1.24], "O57": [0.64, 8.29, 10.15], "O58": [9.87, 2.31, 1.03], "O60": [0.71, 1.71, 0.46], "O61": [11.06, 7.19, 1.0], "O64": [8.52, 8.02, 6.22], "O65": [1.29, 8.88, 2.31], "O66": [5.26, 0.48, 8.01], "O68": [0.31, 10.81, 9.54], "O69": [0.01, 0.42, 3.16], "O70": [0.94, 11.41, 5.09], "Si73": [6.42, 2.16, 11.38], "Si74": [2.6, 0.22, 6.03], "Si78": [11.31, 6.0, -0.09], "Si80": [5.32, 10.3, 1.8], "Si82": [4.73, 0.95, 0.99], "Si83": [1.26, 9.81, 10.25], "Si89": [9.32, 0.85, 0.47], "Si96": [7.94, 5.48, 2.96], "Si97": [2.12, 2.15, 0.98], "Si98": [-0.24, 3.48, 8.74], "Si104": [3.66, 8.72, 8.87], "Si106": [3.52, 6.82, 11.25], "Lu108": [-0.64, 0.54, 10.39]}}], "notes_on_the_results": {"warnings": ["HSE06 often shares a hole between two O in silica, as at five of our six sites of Al there, where spin resonance finds it on one."]}}